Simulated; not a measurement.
{"formula": "Ba2TiGe2O8", "space_group": "P4bm", "property": "effective masses", "method": {"name": "r²SCAN without spin–orbit coupling or phonons, as the bare bands' conductivity masses, averaged over each edge's carriers at 300 K", "program": "The DFT code and BoltzTraP2 26.3.1"}, "notes": ["A carrier's mass is the harmonic mean over directions.", "The distance to the next band is the least at one k-point, among the states within 0.1 eV of the edge.", "Values are capped at 50 mₑ. A heavier mass is only rough, and the interpolation's noise can make it far too light.", "Coordinates of k are in the reciprocal axes of the conventional cell.", "The remaining notes are on the crystal's structure and ground state.", "A measured crystal that otherwise matches it is reported with a distortion to a lower symmetry, which the calculated one lacks.", "In a wide-gap oxide of Ti, V, Nb, Ta, Mo or W, the gap in r²SCAN is typically 0 to 15% below the measured edge of absorption, by our tests."], "caution": "Some of these results are doubtful; see the notes after them.", "values": {"electron_mass_mₑ": 4.0, "electron_masses_by_direction_mₑ": {"in the ab plane": 3.0, "along c": 12}, "electron_density_of_states_mass_mₑ": 5.4, "effective_density_of_conduction_states_at_300_K_per_cm3": 3.2e+20, "conduction_bottom_at": "Γ", "distance_to_the_next_conduction_band_eV": 0.0, "hole_mass_mₑ": 4.6, "hole_masses_by_direction_mₑ": {"in the ab plane": 3.1, "along c": "over 50"}, "hole_density_of_states_mass_mₑ": 15, "effective_density_of_valence_states_at_300_K_per_cm3": 1.4e+21, "valence_top_at": "near k = (0.25, 0.25, 0)", "distance_to_the_next_valence_band_eV": 0.0}, "structure": {"cell": {"a": 8.762, "c": 5.366}, "sites": [["Ba", "4c", 0.172, 0.672, 0], ["Ti", "2a", 0, 0, 0.4425], ["Ge", "4c", 0.3681, 0.8681, 0.4784], ["O", "2a", 0, 0, 0.7568], ["O", "2b", 0.5, 0, 0.3416], ["O", "4c", 0.3729, 0.8729, 0.7971], ["O", "8d", 0.0807, 0.1985, 0.3297]], "relaxed_in": "r²SCAN", "starting_structure": "a calculated one from the Materials Project"}, "ground_state": {"method": "r²SCAN", "program": "dft", "energy_above_hull_meV_per_atom": 9, "magnetic_order": "none"}, "notes_on_the_results": {"notes": ["Two bands meet at the conduction bottom.", "Holes, whose edge lies at a point near k = (0.25, 0.25, 0): 3.10 mₑ in the ab plane and 150 along c, with a harmonic mean of 4.60. Their density-of-states mass, with all bands and valleys, is 14.7 mₑ. At the edge's own wavevector, the next band lies 0.32 eV lower. Among the states within 0.1 eV of the edge, that vertical distance falls to zero."], "on_the_method": {"known_error": "We have no test on bands as narrow as its electrons' and holes', whose masses depend strongly on the functional, and whose real carriers often hop as small polarons."}}, "run_times": {"this_property": ["r²SCAN single point with band energies, 6 runs (26 atoms, 24 k-points): from 14 s (bands at 24 k-points) to 76 s (bands at 320 k-points) on 16 vCPUs (AMD EPYC), summing to 4.8 min.", "r²SCAN single point with band energies (26 atoms, 24 k-points, bands at 1 k-point): 21 s on 4 vCPUs (AMD EPYC).", "BoltzTraP2, band interpolation and Boltzmann transport (26 atoms, 12 bands, 615 irreducible k-points): 18 s on 4 vCPUs (AMD EPYC).", "Together these used 79 vCPU-minutes."]}}